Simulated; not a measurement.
{"formula": "ScPt3In2", "space_group": "Cmmm", "property": "orbital make-up of the electronic states", "method": {"name": "r²SCAN, with Löwdin's projections of the states", "program": "our DFT code", "known_error": "In our tests on 61 crystals, our DFT code and VASP agreed within 0.05 eV on a centre and 1 point on a share nine times in ten, but another choice of orbitals often changes a share by 10 to 60% of itself, and typically moves a centre by 0.1 eV, or by 0.3 for an early metal's d and 0.7 for a metal's p."}, "notes": ["Our DFT code projects the states on free atoms' orbitals, made orthogonal by Löwdin's method, and our own script averages over energy, so counts and shares are approximate.", "A shell's centre is the mean energy of the middle 80% of its filled states, over all its element's atoms, and its marks are the means around their 10% and 90% points. Its count includes its share of the bonds, so a formally empty shell has one too.", "Energies are from the Fermi level, and states are counted down to −12 eV, or −17 for Sc 3d, In 5s and In 5p. A shell may have gaps between its marks, so its centre is a mean and needn't be a level. Weight in a distant band can pull a mark far out, and the centre too.", "Densities of states are of both spins, and are converged to about 5%, except beside narrow peaks and in dips. Those at the Fermi level are averaged over about 0.1 eV, so beside a steep edge they take in its tail.", "The rest of the states lies in shells that aren't named, such as most elements' outer s, or in no orbital, as between the atoms. Most metals' empty p shells aren't projected on, so their neighbours' counts and shares take in part of that weight.", "The d shell of Sc is wide enough to take in part of the neighbours' states, so its weight in the filled states and at the Fermi level can be too high.", "These states are calculated without spin–orbit coupling, which would split In 5p and Pt 5d."], "values": {"filled_shells": {"Sc 3d": {"electrons_per_atom": 1.8, "centre_eV": -3.18, "lower_mark_eV": -5.7, "upper_mark_eV": -0.6}, "Pt 5d": {"electrons_per_atom": 9.0, "centre_eV": -3.69, "lower_mark_eV": -5.3, "upper_mark_eV": -2.1}, "In 5s": {"electrons_per_atom": 1.1, "centre_eV": -6.93, "lower_mark_eV": -9.6, "upper_mark_eV": -1.9}, "In 5p": {"electrons_per_atom": 2.2, "centre_eV": -4.4, "lower_mark_eV": -8.0, "upper_mark_eV": -0.9}}, "states_at_the_fermi_level_per_eV_per_atom": 0.27, "mean_states_per_eV_per_atom_in_ranges_from_the_fermi_level": {"−1.5 to 0 eV": 0.32, "−0.3 to 0 eV": 0.3, "0 to 0.3 eV": 0.39, "0 to 1.5 eV": 0.46}, "shares_at_the_fermi_level_percent": {"Pt 5d": 36, "In 5p": 28, "Sc 3d": 18, "In 5s": 7, "the rest": 12}, "states_at_the_fermi_level_per_eV_per_atom_of_its_element": {"Sc 3d": 0.29, "Pt 5d": 0.19, "In 5s": 0.054, "In 5p": 0.22}}, "structure": {"cell": {"a": 4.864, "b": 14.685, "c": 5.929}, "sites": [["Sc", "4i", 0, 0.164, 0], ["Pt", "4k", 0, 0, 0.2537], ["Pt", "8n", 0, 0.3269, 0.2464], ["In", "2b", 0.5, 0, 0], ["In", "2c", 0.5, 0, 0.5], ["In", "4j", 0, 0.1661, 0.5]], "relaxed_in": "r²SCAN", "starting_structure": "a calculated one from the Alexandria database"}, "ground_state": {"method": "r²SCAN", "program": "our DFT code", "energy_above_hull_meV_per_atom": 83, "magnetic_order": "none"}, "notes_on_the_results": {"notes": ["Within 1.5 eV of the Fermi level the density of states, per eV and atom and averaged over about 0.1 eV, is highest (0.62) at +0.35 eV. Within 1.5 eV of the Fermi level it is lowest (0.26) at −0.50 eV."]}, "run_times": {"this_property": ["Our DFT code, r²SCAN single point with density of states (12 atoms, 384 k-points, 2,156-point k-mesh for the density of states): 29 s on 16 vCPUs (AMD EPYC)."]}}